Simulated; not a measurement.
{"step": "CH3CH2CH3* → CH3CH2CH2* + H*", "face": "Mo(110)", "about": "Part of a network of reactions for the thermal atomic layer deposition of Mo on itself. The slab was cut from the crystal at rev-vdW-DF2's lattice (a = 3.149 Å), and is 6.7 Å thick, with its lowest 50% of atoms held. In rev-vdW-DF2's tests of this slab with Cl, CO and an adatom, a finer k-mesh than the energies' moved an energy of adsorption by up to 0.03 eV (1.5%), a wider cell (where the site was the same) by 0.02 eV (0.8%), and more held layers by 0.02 eV (0.9%), where the percentages are of those energies' mean size. ", "method": "Plane-wave PAW DFT in our DFT code. rev-vdW-DF2 made the structures and vibrations, from starts that learned potentials proposed, and r²SCAN+rVV10, optB88-vdW and RPBE are single points on those structures. optB88-vdW is close kin to rev-vdW-DF2, so their agreement shows little, and RPBE has no dispersion, so it binds large fragments too weakly. A star marks what is adsorbed. Each fragment is alone in its cell on a clean face, where a film that grows is crowded and rough. Energies are electronic, with no zero-point energy unless they say so. The slab is Mo64, with its lowest 32 atoms held, in a cell of 1.12 nm² by 25 Å, with a dipole correction. Its k-mesh is 2×2 shifted for structures and 3×3 for energies, which are extrapolated from a Gaussian smearing of 0.2 eV. Each energy had a search for lower electronic states. rev-vdW-DF2's also tested for a magnet, and the other methods have spin only where it found one. Wavenumbers are with the slab held still, so by the reduced mass the stretch of a bond to one of its atoms is too low, by up to about half where that atom is much the lighter. Reactants and products are each at their lowest found, and apart, from runs that aren't among those timed here. Free molecules and solids were relaxed in rev-vdW-DF2 too, in cells and meshes of their own, and each method has one cutoff for them and the slab. Atoms count as bonded within 1.22 times the sum of their covalent radii plus 0.1 Å, and hollows of different stacking aren't told apart.", "search": "The learned potential PET-MAD began 18 scans and 40 guesses with the bonds half made, and refined the lowest, which it also tried at 24 other places. Another learned potential climbed from 32 copies of the lowest tops. DFT tried 4 of the lowest paths, and a lower one may exist. Moves between sites and conformers are taken to be faster than the step. One calculator jumped between all these structures, which is the likely cause of any warning on its trajectory's energy.", "known_errors": ["Against 15 barriers of small molecules on Ru, Rh, Ir and NiAl, derived from measurements (three are those of functionals that match molecular beams, one of them RPBE), the mean absolute error was 0.41 eV (46% of the mean size) in rev-vdW-DF2, 0.50 (55%) in r²SCAN+rVV10, 0.35 (39%) in optB88-vdW and 0.16 (18%) in RPBE. On average rev-vdW-DF2 put the 7 from the gas 0.56 eV (77%) too low, the 5 splittings on the surface 0.29 eV (31%) too low and the 3 recombinations 0.28 eV (22%) too high. In rev-vdW-DF2, 29 differences between them of over 0.2 eV (0.87 on average) were 58% off, and 86% had the right sign. So rev-vdW-DF2 missed our pass mark (0.2 eV and 25%, with differences under 50% off and 85% right in sign). RPBE met it. Trends between faces are barely tested. No measured case had a halogen, a precursor or a large ligand, or was on Mo or a silicide.", "A random 162 steps were searched again on PET-MAD alone, about three times as hard and from another seed. In rev-vdW-DF2 its top was over 0.1 eV lower (about 14% of a typical barrier) in 24, and that much higher in 11. Only 10 of the lower ones were converged saddles that lead to the products, and those were at most 0.5 eV lower.", "As a test of the program alone, VASP made r²SCAN+rVV10 single points on the same structures for 1099 steps of smaller fragments without spin. Its barriers differed from our DFT code's by a mean 0.004 eV (0.6% of their mean size), and by at most 0.03."], "outcome": "The top is a saddle that was converged on DFT's forces, with a negative curvature along its mode. DFT relaxations from its two sides gave the structures before and after it. Those could stop at 0.05 eV/Å, so either may be a shelf and no true minimum.", "top_above_the_reactants_eV": {"rev-vdW-DF2": 0.72, "r²SCAN+rVV10": 0.7, "optB88-vdW": 0.85, "RPBE": 1.03, "range": "0.33 eV, 40% of their mean size (0.15 eV without RPBE)"}, "top_above_the_free_molecule_eV": {"rev-vdW-DF2": 0.35, "r²SCAN+rVV10": 0.24, "optB88-vdW": 0.41, "RPBE": 1.3, "range": "1.06 eV, 184% of their mean size (0.17 eV without RPBE)", "signs": "agree"}, "reaction_energy_eV": {"rev-vdW-DF2": -0.77, "r²SCAN+rVV10": -0.92, "optB88-vdW": -0.61, "RPBE": -0.35, "range": "0.57 eV, 86% of their mean size (0.31 eV without RPBE)", "signs": "agree"}, "rates": {"about": "By transition-state theory, at kT/h over the highest in free energy of the top and the two sides, with no tunnelling, diffusion or count of equivalent paths. Where two fragments meet, a constant is per site, and is to be multiplied by both coverages. The adsorbate's atoms vibrate harmonically on a rigid slab, with imaginary modes and those under 50 cm⁻¹ raised to that, which understates the entropy of what is loosely bound.", "°C": [200, 300, 400], "forward": {"rev-vdW-DF2_zero_point_change_to_the_top_eV": -0.17, "rev-vdW-DF2_prefactor_over_the_top_at_300_°C_per_s": "3.1e+11", "log10_rate_constant_per_s": {"rev-vdW-DF2": [5.6, 6.6, 7.4], "r²SCAN+rVV10": [5.9, 6.9, 7.6], "optB88-vdW": [4.3, 5.6, 6.5], "RPBE": [2.3, 3.9, 5.1], "range": [3.6, 3.0, 2.5], "range_without_RPBE": [1.6, 1.3, 1.1]}}, "backward": {"rev-vdW-DF2_zero_point_change_to_the_top_eV": -0.01, "rev-vdW-DF2_prefactor_over_the_top_at_300_°C_per_s": "3.2e+13", "log10_rate_constant_per_s": {"rev-vdW-DF2": [-2.4, 0.4, 2.4], "r²SCAN+rVV10": [-3.8, -0.7, 1.5], "optB88-vdW": [-1.9, 0.8, 2.8], "RPBE": [-1.2, 1.4, 3.3], "range": [2.6, 2.1, 1.8], "range_without_RPBE": [1.9, 1.5, 1.3]}}, "from_the_gas": {"about": "Of an ideal gas that is trapped at every collision, and then either leaves or takes this step, on 15 sites a nm².", "collisions_per_site_and_s_at_10_Pa": [12000.0, 11000.0, 10000.0], "log10_chance_per_collision": {"rev-vdW-DF2": [-5.8, -5.4, -5.0], "r²SCAN+rVV10": [-4.6, -4.4, -4.2], "optB88-vdW": [-6.5, -5.9, -5.5], "RPBE": [-16.0, -13.7, -12.1], "range": [11.4, 9.3, 7.9], "range_without_RPBE": [1.9, 1.5, 1.3]}}}, "in_rev-vdW-DF2": {"apart": {"CH3CH2CH3*": "no bond to the slab", "CH3CH2CH2*": "C to 3 Mo; H to 1 Mo (×3); C to 1 Mo", "H*": "H to 3 Mo"}, "along_the_path": {"before": {"eV_against_the_top_on_the_structures_mesh": -0.6, "parting_C8–H9_Å": 1.12, "bonded": "no bond to the slab"}, "top": {"eV_against_the_top_on_the_structures_mesh": 0.0, "parting_C8–H9_Å": 1.43, "bonded": "C to 2 Mo; H to 1 Mo (×2)"}, "after": {"eV_against_the_top_on_the_structures_mesh": -1.39, "parting_C8–H9_Å": 2.95, "bonded": "C to 1 Mo; H to 1 Mo (×2); C to 3 Mo; H to 3 Mo"}}, "at_the_top": {"bonds_to_the_slab_Å": {"C8–Mo(s)": [2.45, 2.65], "H9–Mo(s)": [1.85], "H10–Mo(s)": [2.08]}, "own_bonds_Å": {"C1–C5": 1.52, "C5–C8": 1.54, "C8–H10": 1.15}, "bader_charge_e": -0.37, "bader_charges_e": {"C1": 0.01, "C5": 0.07, "C8": -0.28}, "work_function_eV": {"clean": 4.84, "with_it": 4.21}, "d_band_centre_of_the_bonded_atoms_when_clean_eV": -0.21, "largest_move_of_a_slab_atom_Å": 0.08, "wavenumbers_cm-1": "1087i 65 77 108 143 238 278 330 384 462 697 774 850 943 1018 1028 1118 1202 1234 1289 1334 1349 1393 1430 1436 1629 2436 2719 2922 2933 2950 2966 3008", "structure_Å": "C1 0.00 0.00 3.19; H2 1.03 -0.34 3.01; H3 -0.31 0.63 2.32; H4 0.00 0.69 4.05; C5 -0.95 -1.17 3.39; H6 -1.97 -0.81 3.57; H7 -0.65 -1.74 4.28; C8 -0.97 -2.14 2.19; H9 -1.61 -1.14 1.39; H10 0.10 -2.53 2.08; H11 -1.57 -3.03 2.44; Mo(s) -2.17 -2.30 0.06; Mo(s) 0.57 -2.40 0.05"}}, "notes": ["In RPBE the reactant lies above the free molecule at this structure, so that method's rates here mean little.", "No barrier was sought between the gas and its adsorbed state."], "run_times": ["a search for a fragment's poses with the learned potential PET-MAD (75 atoms): 114 s on 16 vCPUs (AMD EPYC).", "a search for a step's saddles with the learned potential PET-MAD (75 atoms): 697 s on 16 vCPUs (AMD EPYC).", "rev-vdW-DF2 search for a saddle and its ends in our DFT code, with the learned potential PET-MAD choosing the steps, 2 runs (75 atoms): 682 to 949 s each on 16 vCPUs (AMD EPYC).", "rev-vdW-DF2 relaxation of a slab in our DFT code (64 atoms): 29 s on 16 vCPUs (AMD EPYC).", "rev-vdW-DF2 single point on a slab in our DFT code, with a search for lower electronic states, 3 runs (64 to 75 atoms): 20 to 281 s each on 16 vCPUs (AMD EPYC).", "r²SCAN+rVV10 single point on a slab in our DFT code, with a search for lower electronic states, 2 runs (64 to 75 atoms): 138 to 166 s each on 16 vCPUs (AMD EPYC).", "optB88-vdW single point on a slab in our DFT code, with a search for lower electronic states, 2 runs (64 to 75 atoms): 41 to 48 s each on 16 vCPUs (AMD EPYC).", "RPBE single point on a slab in our DFT code, with a search for lower electronic states, 2 runs (64 to 75 atoms): 43 to 45 s each on 16 vCPUs (AMD EPYC).", "searches for saddles and their ends with a learned potential, and not DFT (75 atoms): 21 s on one shared H100.", "rev-vdW-DF2 force constants of an adsorbate by finite differences in our DFT code, 2 runs (75 atoms): 379 to 552 s each on 16 vCPUs (AMD EPYC)."]}